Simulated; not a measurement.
{"material": "amorphous TiZrO₄ on Si", "family": "amorphous insulators on silicon, germanium and other cubic channels", "design": {"channel": "Si", "host": "Ti", "guest": "Zr", "share": 0.5, "nitrogen": 0}, "what": "one cell of amorphous TiZrO₄", "formula": "Ti17Zr17O68", "method": "Quenched from the melt with the learned potential PET-MAD, which also gave the vibrations, and relaxed with its cell in r²SCAN (our DFT code). The gap with vibrations is from one snapshot, so its difference from the gap at rest is noisy. A gap is at Γ. It passes over one filled level for every 20 anions, and up to as many empty ones that are spread over fewer than ten atoms. The optical permittivity is from r²SCAN in VASP.", "check_against_measurements": {"summary": "This method failed its check, against internal photoemission from one group on 12 channels and photoemission from seven groups on silicon. Between channels, a change in the insulator's conduction edge over the channel's valence edge was 0.68 eV off (root mean square), where 0.5 was allowed and predicting no change gives 0.70. A change of insulator was 0.69 eV off for electrons, against 0.64, and 0.87 for holes, against 0.92. Without silica, both were about twice as far off as predicting no change. Against internal photoemission, the conduction edges of insulators other than silica lay 0.5 eV too low on silicon, on average, and 0.5 eV too high on germanium. Barriers for holes were 0.7 eV too high on average, and Al₂O₃'s and HfO₂'s on silicon 0.9 to 2.3 eV too high. Nine of the alloy channels weren't compared, SiGe among them. The channel's gap, which the barrier for electrons subtracts, is unchecked, as are the density, the permittivity and the bonds.", "properties": {}}, "caveats": ["By our own rule, a cell is partly crystallised if its cations' strongest Bragg peak is over half a perfect crystal's. Glassy ones have 0.15 to 0.4 of it, and some lie between.", "The hybrid's gaps of these glasses can miss those of real films by about 2 eV either way. Silica's is 9.9 eV against a measured 8.9 (Afanas'ev and Stesmans, 2000)."], "quench_ps": 14.4, "partly_crystallised": false, "density_g_cm3": 4.299, "optical_permittivity_zz": 4.51, "gap_ev": {"r2scan": 3.381, "hse06": 4.595, "dielectric_dependent_pbe0": 5.087, "dielectric_dependent_pbe0_with_vibrations": 4.92}, "cations": {"Ti": {"anions_around": 5.118, "median_bond_angstrom": 1.901}, "Zr": {"anions_around": 6.588, "median_bond_angstrom": 2.142}}, "largest_force_left_ev_angstrom": 0.023, "structure_from_learned_potential": {"lattice_angstrom": [[11.007, 0.0, 0.0], [0.0, 11.007, 0.0], [0.0, 0.0, 11.007]], "sites_fractional": [["Ti", 0.0101, 0.3567, 0.3733], ["O", 0.2604, 0.0022, 0.1707], ["Zr", 0.3769, 0.8155, 0.8656], ["O", 0.3852, 0.6319, 0.937], ["Zr", 0.0855, 0.8318, 0.8848], ["O", 0.6767, 0.5801, 0.2569], ["O", 0.816, 0.3406, 0.8089], ["Zr", 0.5188, 0.4055, 0.602], ["O", 0.1381, 0.6963, 0.0304], ["O", 0.3284, 0.1836, 0.7996], ["O", 0.4741, 0.6609, 0.2055], ["Ti", 0.7872, 0.4549, 0.6968], ["O", 0.1272, 0.1689, 0.6217], ["O", 0.5125, 0.3801, 0.9502], ["O", 0.3986, 0.2851, 0.5443], ["Zr", 0.1334, 0.0555, 0.2753], ["Zr", 0.6549, 0.769, 0.2197], ["Zr", 0.7477, 0.1745, 0.8133], ["Ti", 0.5251, 0.983, 0.6124], ["Ti", 0.8677, 0.8784, 0.3812], ["O", 0.5751, 0.2652, 0.7355], ["O", 0.7237, 0.1703, 0.3992], ["O", 0.5701, 0.7543, 0.8621], ["O", 0.1511, 0.5018, 0.8562], ["O", 0.7121, 0.8779, 0.0639], ["O", 0.3445, 0.4784, 0.3311], ["O", 0.91, 0.5431, 0.6447], ["O", 0.5091, 0.5688, 0.4907], ["O", 0.8511, 0.1422, 0.9738], ["Ti", 0.3326, 0.6705, 0.115], ["O", 0.0461, 0.195, 0.3826], ["Zr", 0.7967, 0.4895, 0.1306], ["Zr", 0.8645, 0.9989, 0.0889], ["Ti", 0.2563, 0.9027, 0.5354], ["O", 0.4056, 0.4588, 0.7433], ["O", 0.2331, 0.0382, 0.441], ["O", 0.5817, 0.8308, 0.5958], ["Ti", 0.635, 0.0351, 0.3261], ["Ti", 0.0071, 0.2346, 0.0143], ["O", 0.8695, 0.1238, 0.6811], ["Ti", 0.744, 0.325, 0.4149], ["O", 0.7053, 0.3738, 0.5761], ["O", 0.2321, 0.9584, 0.8926], ["Ti", 0.97, 0.1633, 0.5545], ["O", 0.9289, 0.0109, 0.4956], ["O", 0.8044, 0.0135, 0.2582], ["O", 0.1557, 0.3109, 0.0585], ["O", 0.3612, 0.8235, 0.0557], ["Zr", 0.2444, 0.2351, 0.4822], ["Zr", 0.6485, 0.906, 0.8915], ["O", 0.6414, 0.5317, 0.7306], ["O", 0.2169, 0.7372, 0.8066], ["O", 0.532, 0.9125, 0.2254], ["O", 0.5346, 0.0438, 0.4614], ["O", 0.0802, 0.1867, 0.875], ["Zr", 0.1004, 0.4988, 0.0291], ["O", 0.0134, 0.1176, 0.1401], ["O", 0.8527, 0.7679, 0.2489], ["O", 0.1165, 0.8379, 0.5719], ["Zr", 0.0304, 0.6664, 0.5877], ["Ti", 0.4678, 0.7143, 0.56], ["O", 0.3519, 0.7873, 0.4664], ["O", 0.5655, 0.1295, 0.1991], ["O", 0.8816, 0.7917, 0.5253], ["O", 0.6881, 0.5643, 0.0049], ["O", 0.1939, 0.5825, 0.6165], ["O", 0.7225, 0.3212, 0.1235], ["O", 0.991, 0.8737, 0.0488], ["Zr", 0.9106, 0.9204, 0.6728], ["O", 0.1472, 0.3973, 0.4671], ["Ti", 0.1853, 0.0962, 0.7957], ["Ti", 0.2685, 0.5689, 0.7611], ["O", 0.9401, 0.3871, 0.0262], ["Ti", 0.1876, 0.5445, 0.3541], ["O", 0.2781, 0.5054, 0.0928], ["Ti", 0.4708, 0.2433, 0.8611], ["O", 0.6082, 0.165, 0.9459], ["O", 0.0575, 0.9768, 0.7575], ["O", 0.0493, 0.6284, 0.4067], ["Zr", 0.5484, 0.5557, 0.8876], ["O", 0.9526, 0.5929, 0.1209], ["O", 0.9097, 0.3159, 0.5123], ["Zr", 0.3092, 0.3349, 0.1624], ["O", 0.262, 0.223, 0.2974], ["O", 0.9707, 0.7608, 0.7571], ["O", 0.3965, 0.201, 0.0564], ["O", 0.408, 0.6904, 0.7072], ["O", 0.8579, 0.3997, 0.3045], ["O", 0.691, 0.8641, 0.3762], ["O", 0.363, 0.9497, 0.6644], ["Ti", 0.5142, 0.5063, 0.3065], ["O", 0.2133, 0.6825, 0.2484], ["O", 0.5868, 0.3793, 0.3905], ["Ti", 0.5774, 0.2662, 0.0938], ["O", 0.0353, 0.8997, 0.3007], ["O", 0.8158, 0.9454, 0.8341], ["O", 0.4926, 0.3916, 0.1796], ["Zr", 0.425, 0.0095, 0.1057], ["O", 0.6248, 0.0315, 0.7344], ["O", 0.4778, 0.97, 0.9295], ["Zr", 0.0381, 0.7435, 0.1867], ["O", 0.1037, 0.4453, 0.2498]]}, "structure_after_r2scan": {"lattice_angstrom": [[11.087, -0.072, -0.158], [-0.072, 11.073, 0.299], [-0.158, 0.299, 10.873]], "sites_fractional": [["Ti", 0.0097, 0.3528, 0.3712], ["O", 0.2618, 0.0183, 0.1649], ["Zr", 0.3869, 0.8237, 0.8653], ["O", 0.3882, 0.6369, 0.9457], ["Zr", 0.0961, 0.8263, 0.885], ["O", 0.6811, 0.5812, 0.2483], ["O", 0.8118, 0.3432, 0.8298], ["Zr", 0.5263, 0.4039, 0.5959], ["O", 0.1457, 0.6971, 0.0364], ["O", 0.3048, 0.197, 0.8072], ["O", 0.4779, 0.6662, 0.2116], ["Ti", 0.7881, 0.4538, 0.7065], ["O", 0.1223, 0.1556, 0.6249], ["O", 0.5122, 0.4044, 0.9634], ["O", 0.3935, 0.2941, 0.5425], ["Zr", 0.1371, 0.0633, 0.2702], ["Zr", 0.6574, 0.7695, 0.2205], ["Zr", 0.7175, 0.1922, 0.7951], ["Ti", 0.5309, 0.9766, 0.6064], ["Ti", 0.8668, 0.8782, 0.3805], ["O", 0.548, 0.2694, 0.7346], ["O", 0.7226, 0.1761, 0.3951], ["O", 0.5658, 0.7653, 0.8734], ["O", 0.1523, 0.5089, 0.8652], ["O", 0.7228, 0.8578, 0.0649], ["O", 0.3495, 0.4778, 0.334], ["O", 0.9124, 0.5313, 0.6384], ["O", 0.5074, 0.5766, 0.4882], ["O", 0.7901, 0.0645, 0.9401], ["Ti", 0.3351, 0.6756, 0.113], ["O", 0.045, 0.1938, 0.3784], ["Zr", 0.7983, 0.4959, 0.1257], ["Zr", 0.8682, 0.9844, 0.0923], ["Ti", 0.2588, 0.8986, 0.5397], ["O", 0.4003, 0.4447, 0.7615], ["O", 0.2332, 0.0375, 0.4429], ["O", 0.5855, 0.8273, 0.5929], ["Ti", 0.6348, 0.0359, 0.3154], ["Ti", 0.0217, 0.2506, 0.0164], ["O", 0.8576, 0.1231, 0.6854], ["Ti", 0.7519, 0.3228, 0.428], ["O", 0.7136, 0.3419, 0.6048], ["O", 0.2338, 0.9615, 0.8834], ["Ti", 0.9583, 0.1513, 0.5633], ["O", 0.9164, 0.0043, 0.4974], ["O", 0.7979, 0.0169, 0.2538], ["O", 0.1623, 0.3142, 0.0604], ["O", 0.3578, 0.8314, 0.0551], ["Zr", 0.2413, 0.231, 0.4872], ["Zr", 0.6641, 0.9144, 0.8904], ["O", 0.6389, 0.5262, 0.7195], ["O", 0.2314, 0.7414, 0.8037], ["O", 0.5393, 0.9185, 0.2141], ["O", 0.5358, 0.0403, 0.4523], ["O", 0.0586, 0.1873, 0.8744], ["Zr", 0.1012, 0.5089, 0.0411], ["O", 0.0015, 0.1214, 0.1296], ["O", 0.8581, 0.7746, 0.2496], ["O", 0.1189, 0.8361, 0.5745], ["Zr", 0.0357, 0.6573, 0.5862], ["Ti", 0.4697, 0.7129, 0.5624], ["O", 0.3474, 0.7847, 0.471], ["O", 0.5598, 0.1358, 0.1927], ["O", 0.8912, 0.7764, 0.519], ["O", 0.6984, 0.5691, 0.9881], ["O", 0.2016, 0.5812, 0.6199], ["O", 0.7301, 0.3263, 0.1157], ["O", 0.9965, 0.8687, 0.0452], ["Zr", 0.9092, 0.8939, 0.6688], ["O", 0.1465, 0.3927, 0.4709], ["Ti", 0.1681, 0.1011, 0.7988], ["Ti", 0.2718, 0.5707, 0.7712], ["O", 0.9464, 0.396, 0.031], ["Ti", 0.1939, 0.5404, 0.3587], ["O", 0.2805, 0.5071, 0.0992], ["Ti", 0.4395, 0.2854, 0.8595], ["O", 0.5935, 0.1964, 0.9395], ["O", 0.0353, 0.9732, 0.7743], ["O", 0.0587, 0.6322, 0.4008], ["Zr", 0.5497, 0.5724, 0.8772], ["O", 0.9548, 0.6008, 0.1251], ["O", 0.9146, 0.3089, 0.5146], ["Zr", 0.3226, 0.3407, 0.1682], ["O", 0.2614, 0.2277, 0.3015], ["O", 0.9927, 0.742, 0.7549], ["O", 0.3938, 0.2196, 0.0484], ["O", 0.425, 0.6734, 0.7166], ["O", 0.8567, 0.4021, 0.3089], ["O", 0.6946, 0.8605, 0.3772], ["O", 0.3748, 0.9378, 0.6672], ["Ti", 0.5182, 0.5117, 0.3065], ["O", 0.2214, 0.6804, 0.2515], ["O", 0.5999, 0.3953, 0.4151], ["Ti", 0.5826, 0.2788, 0.0828], ["O", 0.0356, 0.9089, 0.2945], ["O", 0.7818, 0.8568, 0.779], ["O", 0.5027, 0.391, 0.1961], ["Zr", 0.4267, 0.0206, 0.0943], ["O", 0.6249, 0.0381, 0.728], ["O", 0.4884, 0.9766, 0.9294], ["Zr", 0.0432, 0.7442, 0.1969], ["O", 0.1056, 0.4481, 0.2505]]}, "run_times": ["r²SCAN and HSE06 on the channel's crystal in our DFT code (8 atoms): 26 s on 16 vCPUs (Intel Xeon).", "melt, quench and vibrations of the glass with PET-MAD, 6 runs (102 atoms): 2,194 to 2,391 s each on 4 vCPUs (AMD EPYC).", "r²SCAN relaxation of the glass in our DFT code, 6 runs (102 atoms): 197 to 499 s each on 16 vCPUs (AMD EPYC, Intel Xeon).", "levels of the glass in our DFT code, once with HSE06 and twice with dielectric-dependent PBE0, 6 runs (102 atoms): 235 to 351 s each on 16 vCPUs (AMD EPYC, Intel Xeon).", "melt and quench of the insulator on the channel with PET-MAD, 10 runs (218 atoms): 536 to 1,252 s each on 16 vCPUs (AMD EPYC, Intel Xeon).", "r²SCAN relaxation of the stack in our DFT code, 10 runs (218 atoms): 169 to 551 s each on 16 vCPUs (AMD EPYC, Intel Xeon)."]}